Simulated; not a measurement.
{"formula": "Na2FeSn(PO4)3", "space_group": "C2", "property": "magnetic ground state among collinear orders", "method": {"name": "r²SCAN+U (U = 2.5 eV on Fe)", "program": "dft", "known_error": "On oxides and halides with a U in our tests, it told rightly whether a magnet has a net moment or is an antiferromagnet in 158 of 184, missed measured ordered moments by 0.3 μB on average, and gave an order to 10 of 11 that really have none. Its competing phases and elements may have used any of our builds. Put on one zero, their energies agreed within 0.13 meV per atom in nine of ten, but about one magnetic run in fifty ended in another state."}, "notes": ["The moments are spins alone, and a site's is that within a sphere whose radius is about 0.4 of its atom's shortest bond.", "A label such as O1 counts that element's sites, in the structure's order.", "The values with spin–orbit coupling rest on a further run, with no atom moved and the spins started along c. All the others leave it out.", "In our tests on oxides, the gap in r²SCAN with a U missed measured ones by 0.5 eV on average, and was about as often too wide as too narrow."], "caution": "Some of these results are doubtful; see the notes after them.", "values": {"magnetic_order": "antiferromagnetic", "kind_of_order_is_decided_in_this_method": true, "net_moment_μB_per_formula_unit": 0.0, "site_moments_μB": {"Fe": [4.0, -4.0], "O1": [0.1, -0.1], "O3": [0.07, -0.07], "O5": [0.05, -0.05], "O8": [0.05, -0.05], "O10": [0.07, -0.07], "O12": [0.04, -0.04]}, "with_spin_orbit": {"sizes_of_spin_moments_μB": {"Fe": 4.0}}, "without_it_on_the_same_k_points": {"sizes_of_spin_moments_μB": {"Fe": 4.0}}, "list_of_orders": [{"order": "the ground state's order (spins opposed in all of the Fe–Fe pairs at 4.35 Å and all at 5.83 Å)", "energy_meV_per_magnetic_atom": -2.5}, {"order": "spins opposed in all of the Fe–Fe pairs at 4.35 Å and 2/3 at 5.83 Å", "energy_meV_per_magnetic_atom": -2.4}, {"order": "spins opposed in all of the Fe–Fe pairs at 4.35 Å and 1/3 at 5.83 Å", "energy_meV_per_magnetic_atom": -2.2}, {"order": "spins opposed in all of the Fe–Fe pairs at 4.35 Å and none at 5.83 Å", "energy_meV_per_magnetic_atom": -1.9}, {"order": "parallel spins", "energy_meV_per_magnetic_atom": 0}]}, "structure": {"cell": {"a": 15.083, "b": 8.716, "c": 8.894, "beta": 124.87}, "sites": [["Na", "4c", 0.1816, 0, -0.0075], ["Na", "4c", 0.2331, 0.6741, 0.24], ["Fe", "4c", 0.099, 0.6784, 0.7984], ["Sn", "4c", 0.1095, 0.1832, 0.3204], ["P", "2a", 0, 0.8883, 0], ["P", "2b", 0, 0.9733, 0.5], ["P", "4c", 0.1472, 0.3317, 0.0048], ["P", "4c", 0.149, 0.5314, 0.514], ["O", "4c", 0.0402, 0.5888, 0.3543], ["O", "4c", 0.0465, 0.2504, 0.844], ["O", "4c", 0.0682, 0.8783, 0.675], ["O", "4c", 0.0783, 0.9908, 0.1669], ["O", "4c", 0.0742, 0.7912, 0.9739], ["O", "4c", 0.0811, 0.0754, 0.4926], ["O", "4c", 0.1564, 0.3049, 0.1838], ["O", "4c", 0.1507, 0.5051, 0.9851], ["O", "4c", 0.1576, 0.3555, 0.5065], ["O", "4c", 0.1699, 0.5673, 0.6997], ["O", "4c", 0.236, 0.6074, 0.4981], ["O", "4c", 0.2417, 0.2586, 0.009]], "relaxed_in": "r²SCAN+U (U = 2.5 eV on Fe)", "starting_structure": "a calculated one from the Materials Project"}, "ground_state": {"method": "r²SCAN+U", "program": "dft", "energy_above_hull_meV_per_atom": 2}, "notes_on_the_results": {"notes": ["By their coarse meshes of k-points, the list's energies can be several meV off.", "Spins are opposed in all of the Fe–Fe pairs at 4.35 Å and in all at 5.83 Å. The spins form alternating (001) layers, 2.9 to 4.4 Å apart.", "This is the lowest state found from 13 collinear starts. The list's distances and energies, per Fe, are from rougher runs with fewer k-points, on the structure relaxed from parallel spins. With the full k-points, and relaxed only where that promised a gain, this state lies 2.5 meV per Fe below parallel spins. Relaxing this order promised next to no gain, so its structure is the one to which the parallel start relaxed. The list leaves out further states, from −0.9 up."]}}